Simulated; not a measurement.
{"formula": "BiInS3", "space_group": "Pnma", "property": "Seebeck coefficient against doping and temperature", "of": {"carriers": "holes"}, "method": {"name": "Boltzmann equation at a constant relaxation time, on r²SCAN's bands with spin–orbit coupling and without rVV10", "program": "The DFT code and BoltzTraP2 26.3.1", "known_error": "In our only tests with gaps over 1 eV in r²SCAN, on three oxides and TiCoSb, whose gaps reach 2.2 eV, it fell short of all 14 measured coefficients, typically by a third. Our checks add no k-points between the lines that a note describes, so a value can occasionally be off by several times what they show, above all where many bands cross near an edge, as in a supercell."}, "notes": ["Each mass is that of one parabolic band with as many holes and the same conductivity or Seebeck coefficient.", "The values without an axis are for grains of all orientations side by side.", "While one sign of carrier conducts, the coefficient depends on how the relaxation time changes with energy, and not on its length. The second set of values has scattering in proportion to the density of states, which in doped crystals missed measurements by more, nearly always falling short, and sometimes had the wrong sign.", "Doping only moves the Fermi level in the static crystal's bands, which is crude at 10²¹ per cm³. Phonon drag and polarons are left out, and whether the crystal can be so doped or so heated isn't calculated.", "The remaining notes are on the crystal's structure and ground state.", "Without spin–orbit coupling, the gap in r²SCAN+rVV10 of a compound of Pb, Bi or Po can be far wider than the real one, as it is in PbTe and Bi₂Te₃.", "With spin–orbit coupling a gap in r²SCAN+rVV10 is usually too narrow, so it needn't be nearer the real one than the gap without."], "caution": "Some of these results are doubtful; see the notes after them.", "structure": {"cell": {"a": 9.333, "b": 3.903, "c": 13.11}, "sites": [["Bi", "4c", 0.0166, 0.25, 0.155], ["In", "4c", 0.1571, 0.25, 0.5428], ["S", "4c", 0.1605, 0.25, 0.9776], ["S", "4c", 0.3053, 0.25, 0.7095], ["S", "4c", 0.4965, 0.25, 0.1153]], "relaxed_in": "r²SCAN+rVV10", "starting_structure": "a calculated one from the Alexandria database"}, "values": {"net_doping_per_cm3": [1e+18, 1e+19, 1e+20, 1e+21], "seebeck_coefficient_microvolt_per_K": {"300 K": [661, 464, 277, 128], "600 K": [776, 577, 381, 194], "900 K": [815, 625, 427, 233]}, "seebeck_coefficient_with_scattering_by_density_of_states_microvolt_per_K": {"300 K": [555, 358, 167, 44], "600 K": [685, 487, 292, 125], "900 K": [644, 560, 365, 183]}, "seebeck_coefficient_by_axis_microvolt_per_K": {"a": {"300 K": [712, 514, 323, 150], "600 K": [800, 601, 403, 209], "900 K": [830, 638, 440, 243]}, "b": {"300 K": [673, 476, 287, 127], "600 K": [779, 580, 383, 195], "900 K": [814, 627, 429, 234]}, "c": {"300 K": [635, 438, 252, 118], "600 K": [760, 562, 366, 183], "900 K": [808, 614, 416, 224]}}, "conductivity_over_relaxation_time_1e18_per_ohm_m_s": {"300 K": [0.019, 0.19, 1.8, 14], "600 K": [0.013, 0.13, 1.2, 11], "900 K": [0.0099, 0.099, 0.98, 9.2]}, "conductivity_over_relaxation_time_by_axis_1e18_per_ohm_m_s": {"a": {"300 K": [0.0091, 0.091, 0.92, 9.0], "600 K": [0.008, 0.08, 0.79, 7.6], "900 K": [0.0069, 0.069, 0.68, 6.6]}, "b": {"300 K": [0.022, 0.21, 2.1, 17], "600 K": [0.015, 0.15, 1.5, 13], "900 K": [0.012, 0.12, 1.2, 11]}, "c": {"300 K": [0.027, 0.27, 2.4, 16], "600 K": [0.015, 0.15, 1.4, 12], "900 K": [0.011, 0.11, 1.1, 10]}}, "undoped_seebeck_coefficient_microvolt_per_K": {"900 K": -440}, "undoped_seebeck_coefficient_with_scattering_by_density_of_states_microvolt_per_K": {"900 K": -779}, "undoped_seebeck_coefficient_by_axis_microvolt_per_K": {"a": {"900 K": -381}, "b": {"900 K": -561}, "c": {"900 K": -232}}, "undoped_conductivity_over_relaxation_time_1e18_per_ohm_m_s": {"900 K": 0.0015}, "undoped_conductivity_over_relaxation_time_by_axis_1e18_per_ohm_m_s": {"a": {"900 K": 0.0009}, "b": {"900 K": 0.0024}, "c": {"900 K": 0.0012}}, "undoped_carriers_of_each_sign_per_cm3": {"900 K": 3.3e+16}, "fermi_level_below_the_valence_band_top_eV": {"300 K": [-0.13, -0.07, -0.01, 0.07], "600 K": [-0.34, -0.22, -0.1, 0.03], "900 K": [-0.57, -0.39, -0.21, -0.02]}, "conductivity_mass_in_electron_masses": {"300 K": [1.5, 1.5, 1.6, 2.0], "600 K": [2.2, 2.3, 2.3, 2.6], "900 K": [2.8, 2.9, 2.9, 3.1]}, "seebeck_mass_in_electron_masses": {"300 K": [3.7, 3.7, 3.9, 4.9], "600 K": [4.4, 4.4, 4.5, 4.5], "900 K": [4.3, 4.3, 4.3, 4.2]}, "highest_power_factor_over_relaxation_time_1e10_W_per_m_K2_s": {"300 K": 23, "600 K": 41, "900 K": 50}, "doping_at_that_power_factor_per_cm3": {"300 K": 8e+20, "600 K": 1e+21, "900 K": 1e+21}, "seebeck_coefficient_at_that_power_factor_microvolt_per_K": {"300 K": 142, "600 K": 194, "900 K": 233}, "gap_of_these_bands_eV": 1.44}, "ground_state": {"method": "r²SCAN+rVV10", "program": "dft", "energy_above_hull_meV_per_atom": 0, "magnetic_order": "none"}, "notes_on_the_results": {"notes": ["The bands have a gap of 1.44 eV, against a gap of 1.76 eV without spin–orbit coupling.", "The sums count the calculated bands' states within 1.2 eV of the band edges, with BoltzTraP2's limit on the Fermi function's argument (fd._FD_XMAX) set to 60. For the second set, our script finds the mean squared velocity at each energy in bins of 0.005 meV, on up to eight randomly shifted k-meshes.", "BoltzTraP2 interpolated the bands from 918 k-points that symmetry leaves distinct, and misses further points near the edges by about 1 meV. The crystal's lattice planes lie up to 13.1 Å apart, so each k-point near a band edge was put on a line of 16 across the zone, at right angles to those planes. As a check, the sums were repeated with lines of half as many, and with a Fourier series that is smoother from one line to the next, each time with other random shifts. That changes the given tables of Seebeck coefficients and conductivities by 3% or less, with a coefficient's size taken as at least 86 μV/K and at most 500.", "At 900 K and light doping, the undoped crystal's own electrons and holes shrink the second set's values. Those values then hang on the gap.", "The undoped values hang on the gap, and the coefficient above all on the assumption that electrons and holes have the same relaxation time. At 900 K they hold only for a perfect crystal, since a real one's defects can outnumber so few carriers. At 300 and 600 K so few carriers cross the gap that they aren't given.", "The highest power factor is sought among the dopings of 10¹⁷ to 10²¹ per cm³ that give the coefficient the carriers' own sign, and leave the Fermi level within 0.5 eV of the gap. At 600 and 900 K it is still rising at one of those limits.", "The remaining notes are on the crystal's structure and ground state.", "Learned potentials relaxed some other structures of this formula and put them higher, and DFT didn't calculate them, so one may still be lower."]}, "run_times": {"this_property": ["r²SCAN single point, 2 runs (20 atoms): 10 s (20 k-points) and 20 s (84 k-points) on 4 vCPUs (AMD EPYC).", "r²SCAN single point with band energies, 2 runs (20 atoms, 20 k-points): 10 s (bands at 32 k-points) and 13 s (bands at 67 k-points) on 16 vCPUs (AMD EPYC).", "r²SCAN single point with band energies, 2 runs (20 atoms, 20 k-points): 15 s (bands at 10 k-points) and 16 s (bands at 17 k-points) on 4 vCPUs (AMD EPYC).", "r²SCAN+SOC single point with band energies, 7 runs (20 atoms, 20 k-points): from 25 s (bands at 24 k-points) to 4.5 min (bands at 173 k-points) on 16 vCPUs, summing to 15 min.", "BoltzTraP2, band interpolation and Boltzmann transport, 3 runs (20 atoms, 20 bands): from 12 s (481 irreducible k-points) to 20 s (918 irreducible k-points) on 4 vCPUs (AMD EPYC), summing to 51 s.", "Together these used 4.3 vCPU-hours."]}}